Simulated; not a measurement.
{"property": "formation energy and charge levels of a defect in a 2D semiconductor or insulator", "host": "monolayer MoSe₂ (2H)", "formula": "MoSe2", "defect": "W on a site of Se", "symbol": "W_Se", "series": ["Atoms on a site of Se, in monolayer MoSe₂, with what is put in changing", "Monolayers with W on the site of an anion, with the host changing"], "method": "Plane-wave PAW DFT in our DFT code, on a free-standing monolayer that repeats only in its plane, with no symmetry and no vibrations. r²SCAN+rVV10 made 103 rough relaxations in a cell of 48 sites at one k-point, from different sites, remade bonds, random moves and net spins, and from the lowest neutral shapes among 120 relaxations in the learned potential PET-MAD and in another. r²SCAN+rVV10 relaxed the lowest few at each charge in the main cell of 108 sites at Γ, and HSE06, which has no dispersion here, relaxed the lowest few of those, and each charge's shape at the next. r²SCAN+rVV10 also tried HSE06's lowest. rev-vdW-DF2 relaxed only r²SCAN+rVV10's lowest, or failing that HSE06's. Each of these three functionals has its own lattice, which is held. Forces were brought under 0.025 eV/Å. The charges from −2 to +2 were tried. The screened hybrid is a single point on HSE06's structure. It is r²SCAN with a share of exact exchange that follows the sheet's calculated screening, from 6% at short range to 100% at long range. Spin–orbit coupling is only in the values that name it, which are single points with any moment along the normal. Each listed charge's lowest state in the main cell was tested by our DFT code's search for lower electronic states. A charged cell is corrected to a lone defect by our own form of the dielectric-slab correction (after Komsa and others, Phys. Rev. X 4, 031044), with r²SCAN+rVV10's static polarisabilities and the far atoms' potentials.", "lab_check_and_known_error": "This kind missed its lab check for levels, sites and ionisation energies, and passed it for the type of doping. The levels were measured by tunnelling in Mo and W dichalcogenides on substrates, while these sheets are free, and are themselves uncertain by 0.1 to 0.35 eV. With spin–orbit shifts added, HSE06's one-electron levels missed 21 measured depths by 0.30 eV on average (14% of the gap, against a mark of 10%), mostly by being shallower, and ordered 87% of clearly different pairs rightly. Its charge transition levels missed 12 by 0.29 eV (15%), the screened hybrid's by 0.27 (14%), and both ordered only 55% rightly. HSE06 had the measured type of doping in 24 of 26 cases, and the site, shape or spin in 10 of 14, some of them measured on thicker crystals, and two hosts' ionisation energies missed by 3% on average. Before doubtful measurements were set aside those were 25 of 29, 10 of 15 and, for three hosts, 6%. No formation energy was checked against a measurement. In r²SCAN+rVV10, and mostly in Mo and W dichalcogenides, a cell about twice as large moved formation energies and levels by 0.02 eV on average (under 1% of the mean energy or gap), though a shallow carrier's can move by 0.2. In that functional VASP repeated 49 formation energies to 0.02 eV on average (0.7% of their mean size), and 99 levels to under 0.01 eV (0.3% of the gap). In 59 cases from across this kind, a search with three times the starts found an HSE06 state that was over 0.1 eV lower (4% of a typical gap) at 10 of 195 charges, by up to 0.85 eV, though at none in a Mo or W dichalcogenide.", "definitions": "A defect counts as named while its guests stay near their sites and no other atom leaves its own by most of a bond. Other defects of the same atoms, such as swaps, weren't searched in full. Charge transition levels are thermodynamic, between the lowest shapes and spins found at each charge, and include the weakly screened energy of charging a sheet in vacuum. Of the band gaps, only the screened hybrid's and G₀W₀'s have that energy too, so a level just beyond another method's edge (a negative depth) can be inside a free sheet's gap. The screened hybrid's depths can be a few tenths of an eV too large, as its gap is mostly wider than G₀W₀'s and lacks spin–orbit coupling. A substrate or a dielectric would narrow the gap, and make donors and acceptors shallower. A carrier spreads over the cell if its mean weight on the outer half of the atoms is over 60% of that on all. A charge that is only such a carrier isn't counted, and a method that doesn't hold a charge has no value for its levels. A defect that is positive at mid-gap acts as a donor, and one that is negative as an acceptor, while a neutral one may still be a deep trap. There two charges are given where a level lies within 0.1 eV, and a neutral defect's spread carrier counts as given up. The screening length is 2π times the in-plane polarisability. One-electron levels are Kohn–Sham eigenvalues above that method's valence band, aligned by the far atoms with no charge correction. They're among the ten bands on either side of the last filled one, less those that spread over the cell. Without spin or spin–orbit coupling each holds two electrons. HSE06's solid reservoirs have r²SCAN+rVV10's cells, which are scaled to its own minimum unless they hold layers, chains or molecules. In a limit that is rich in one of the host's elements, the monolayer sets the other's, and no further compound is considered. A method in which the monolayer is unstable against its elements has no such limits. Heights count from the bent sheet, and nearest atoms are in Å from the defect's middle, with z along the normal. Moments are Hirshfeld's. A small v is a vacancy.", "notes": ["W_Se(+2) is counted, in r²SCAN+rVV10 and the runs that start from it, with another shape. There: One W lies 0.09 Å inwards from a site of Se, with 3 Mo at 2.47 Å and 6 Se at 3.22 Å.", "In HSE06 the level to the charge -2 lies well inside the conduction band, and isn't listed."], "host_values": {"lattice_constants_Å": {"HSE06": [3.281], "r²SCAN+rVV10": [3.304], "rev-vdW-DF2": [3.304]}, "bonds_in_HSE06_Å": {"Mo–Se": [2.51]}, "band_gap_eV": {"HSE06": 1.98, "screened hybrid": 2.44, "r²SCAN+rVV10": 1.57, "rev-vdW-DF2": 1.49, "r²SCAN+rVV10 with spin–orbit coupling": 1.46, "G₀W₀ from r²SCAN, on HSE06's structure": 2.18}, "valence_band_from_the_vacuum_eV": {"HSE06": -5.72, "screened hybrid": -5.99, "r²SCAN+rVV10": -5.58, "rev-vdW-DF2": -5.53, "r²SCAN+rVV10 with spin–orbit coupling": -5.48}, "static_screening_length_in_r²SCAN+rVV10_Å": 49.5, "carriers_trapped_by_the_perfect_sheet": {"about": "In the same cells and methods, the sheet with no defect was searched for a pair of holes or of electrons that traps itself, from joined atoms and broken bonds, and in HSE06 for a single carrier, from a few distortions. A positive depth means that they are lower trapped than in the band, and a negative one that the state is metastable. No barrier to trapping was calculated, and none of this was checked against a measurement.", "states": [{"carriers": "an electron", "structure_in_HSE06": "No bond is made or broken. The largest moment is 0.53 μB, on Mo.", "transition": "(0/-1)", "below_the_conduction_band_eV": {"HSE06": -0.29, "screened hybrid": -0.07}}]}, "formation_energy_eV_per_formula_unit": {"HSE06": -2.31, "r²SCAN+rVV10": -2.05, "rev-vdW-DF2": -1.85}}, "formation_energy_when_neutral_eV": {"from bcc W and solid Se (P3_121)": {"HSE06": 6.15, "r²SCAN+rVV10": 6.18, "rev-vdW-DF2": 5.86}, "on the two limits": "They are lower bounds, since a guest's own compounds with the host's elements may form first, which can raise them by several eV.", "Mo-rich, with W from bcc W": {"HSE06": 4.99, "r²SCAN+rVV10": 5.16, "rev-vdW-DF2": 4.94}, "Se-rich, with W from bcc W": {"HSE06": 6.15, "r²SCAN+rVV10": 6.18, "rev-vdW-DF2": 5.86}}, "charge_with_the_Fermi_level_at_mid_gap": {"HSE06": "0", "screened hybrid": "0", "r²SCAN+rVV10": "0", "rev-vdW-DF2": "0"}, "charges_stable_within_the_gap": {"HSE06": [1, 0, -1], "screened hybrid": [1, 0, -1]}, "charge_transition_levels": [{"transition": "(+2/+1)", "caution": "Some of these results are doubtful; see the notes after them.", "from_the_vacuum_eV": {"HSE06": -6.04, "screened hybrid": -6.04, "r²SCAN+rVV10": -5.99, "rev-vdW-DF2": -5.85, "r²SCAN+rVV10 with spin–orbit coupling": -6.0}, "above_the_valence_band_eV": {"HSE06": -0.32, "screened hybrid": -0.06, "r²SCAN+rVV10": -0.41, "rev-vdW-DF2": -0.31, "r²SCAN+rVV10 with spin–orbit coupling": -0.52}, "below_the_conduction_band_eV": {"HSE06": 2.3, "screened hybrid": 2.49, "r²SCAN+rVV10": 1.98, "rev-vdW-DF2": 1.81, "r²SCAN+rVV10 with spin–orbit coupling": 1.99}, "notes_on_the_results": {"caution": ["At the charge +2, r²SCAN+rVV10 has another shape or spin than HSE06, and rev-vdW-DF2 starts from that."]}}, {"transition": "(+1/0)", "from_the_vacuum_eV": {"HSE06": -5.03, "screened hybrid": -4.92, "r²SCAN+rVV10": -5.1, "rev-vdW-DF2": -5.15, "r²SCAN+rVV10 with spin–orbit coupling": -5.09}, "above_the_valence_band_eV": {"HSE06": 0.69, "screened hybrid": 1.07, "r²SCAN+rVV10": 0.48, "rev-vdW-DF2": 0.39, "r²SCAN+rVV10 with spin–orbit coupling": 0.39}, "below_the_conduction_band_eV": {"HSE06": 1.29, "screened hybrid": 1.37, "r²SCAN+rVV10": 1.09, "rev-vdW-DF2": 1.11, "r²SCAN+rVV10 with spin–orbit coupling": 1.07}}, {"transition": "(0/-1)", "from_the_vacuum_eV": {"HSE06": -4.28, "screened hybrid": -4.35, "r²SCAN+rVV10": -4.35, "rev-vdW-DF2": -4.36, "r²SCAN+rVV10 with spin–orbit coupling": -4.35}, "above_the_valence_band_eV": {"HSE06": 1.45, "screened hybrid": 1.63, "r²SCAN+rVV10": 1.23, "rev-vdW-DF2": 1.18, "r²SCAN+rVV10 with spin–orbit coupling": 1.13}, "below_the_conduction_band_eV": {"HSE06": 0.53, "screened hybrid": 0.8, "r²SCAN+rVV10": 0.34, "rev-vdW-DF2": 0.32, "r²SCAN+rVV10 with spin–orbit coupling": 0.33}}], "agreement_of_the_methods": "HSE06, r²SCAN+rVV10 and rev-vdW-DF2 agree on the sign of the formation energy from the elements, and span 0.32 eV, or 5% of the largest. HSE06, screened hybrid, r²SCAN+rVV10 and rev-vdW-DF2 agree on its charge at mid-gap. From the vacuum, the 4 functionals' (+2/+1) levels span 0.19 eV, or 10% of HSE06's gap. From the vacuum, the 4 functionals' (+1/0) levels span 0.23 eV, or 12% of HSE06's gap. From the vacuum, the 4 functionals' (0/-1) levels span 0.08 eV, or 4% of HSE06's gap.", "states": [{"charge": 2, "method": "HSE06", "net_spin_μB": 0, "structure": "One W lies 0.52 Å sideways from a site of Se, with 4 Mo at 2.45 (×2), 2.71 and 3.61 Å and 4 Se at 2.72 (×2) and 3.23 (×2) Å.", "Bader_charges_e": ["W +0.54"], "one_electron_levels_in_the_gap_eV": {"HSE06": ["1.10: empty, 40% on Mo, 33% on W, 27% on Se", "1.13: empty, 48% on W, 30% on Mo, 22% on Se", "1.35: empty, 41% on W, 32% on Mo, 27% on Se", "1.74: empty, 64% on Mo, 24% on Se, 12% on W", "1.90: empty, 56% on Mo, 28% on Se, 16% on W"], "r²SCAN+rVV10 with spin–orbit coupling": ["0.59 (×2): empty", "0.69 (×2): empty", "0.81 (×2): empty", "1.27 (×2): empty", "1.32 (×2): empty"]}, "charge_correction_eV": 2.94, "nearest_atoms": ["W 0.00 0.00 1.48", "Mo 1.93 1.11 -0.06", "Mo 0.45 -1.64 -0.28", "Mo -1.20 1.21 -0.28", "Se -2.71 0.25 1.60", "Se -1.14 -2.47 1.60", "Se 3.63 0.22 1.60", "Se 2.01 3.03 1.60", "Se -1.14 3.03 1.52", "Se 2.05 -2.50 1.52", "Se 0.45 0.26 -1.94", "Mo -2.82 -1.63 -0.08"], "next_states_found": [{"higher_by_eV": {"HSE06": 0.0}, "net_spin_μB": 0, "structure": "One W lies 0.06 Å inwards from a site of Se, with 3 Mo at 2.47 Å and 6 Se at 3.19 (×3) and 3.21 (×3) Å."}, {"higher_by_eV": {"HSE06": 0.46}, "net_spin_μB": 2, "structure": "One W lies 0.10 Å outwards and 0.64 Å sideways from a site of Se, with 4 Mo at 2.50 (×2), 2.99 and 3.61 Å and 4 Se at 2.64 (×2) and 3.22 (×2) Å."}]}, {"charge": 1, "method": "HSE06", "net_spin_μB": 1, "structure": "One W lies 0.06 Å outwards and 0.53 Å sideways from a site of Se, with 4 Mo at 2.50 (×2), 2.84 and 3.69 Å and 4 Se at 2.72 (×2) and 3.19 (×2) Å.", "largest_moments_μB": ["W 0.95", "Mo 0.11", "Mo -0.09", "Mo -0.09"], "Bader_charges_e": ["W +0.53"], "one_electron_levels_in_the_gap_eV": {"HSE06": ["0.16: up, filled, 41% on W, 40% on Mo, 19% on Se", "1.42: up, empty, 40% on Mo, 34% on W, 27% on Se", "1.61: up, empty, 37% on W, 35% on Mo, 28% on Se", "1.83: up, empty, 70% on Mo, 21% on Se, 9% on W", "1.62: down, empty, 44% on Mo, 28% on Se, 28% on W", "1.81: down, empty, 56% on Mo, 30% on Se, 14% on W"], "r²SCAN+rVV10 with spin–orbit coupling": ["0.28: filled", "0.93: empty", "1.02: empty", "1.09: empty", "1.25: empty", "1.34 (×2): empty"]}, "charge_correction_eV": 0.76, "nearest_atoms": ["W 0.00 0.00 1.60", "Mo 1.98 1.14 -0.08", "Mo 0.42 -1.61 -0.25", "Mo -1.19 1.17 -0.26", "Se -2.71 0.22 1.59", "Se -1.16 -2.46 1.59", "Se -1.11 2.99 1.53", "Se 2.04 -2.46 1.53", "Se 3.63 0.26 1.59", "Se 2.04 3.02 1.59", "Se 0.45 0.26 -1.91", "Mo -2.84 -1.64 -0.10"], "next_states_found": [{"higher_by_eV": {"HSE06": 0.17}, "net_spin_μB": 1, "structure": "One W lies 0.08 Å inwards and 0.59 Å sideways from a site of Se, with 4 Mo at 2.46 (×2), 2.76 and 3.51 Å and 4 Se at 2.69 (×2) and 3.33 (×2) Å."}, {"higher_by_eV": {"HSE06": 0.34}, "net_spin_μB": 1, "structure": "One W lies 0.52 Å inwards and 0.63 Å sideways from a site of Se, with 4 Mo at 2.43 (×2), 2.70 and 3.32 Å and 3 Se at 2.64 and 2.71 (×2) Å."}]}, {"charge": 0, "method": "HSE06", "net_spin_μB": 0, "structure": "One W lies 0.56 Å inwards and 0.72 Å sideways from a site of Se, with 4 Mo at 2.40 (×2), 2.76 and 3.24 Å and 3 Se at 2.62 and 2.67 (×2) Å.", "Bader_charges_e": ["W +0.56"], "one_electron_levels_in_the_gap_eV": {"HSE06": ["0.32: filled, 64% on Mo, 27% on Se, 9% on W", "1.51: empty, 47% on Mo, 29% on Se, 25% on W", "1.56: empty, 45% on Mo, 30% on W, 25% on Se"], "r²SCAN+rVV10 with spin–orbit coupling": ["0.29 (×2): filled", "0.96 (×2): empty", "1.12 (×2): empty"]}, "nearest_atoms": ["W 0.00 0.00 1.04", "Mo 1.22 1.64 -0.22", "Mo -0.80 -1.88 -0.22", "Mo -2.21 1.27 0.00", "Se -0.52 0.29 -1.51", "Se 2.57 0.41 1.65", "Se 0.93 -2.44 1.65", "Se -3.80 0.27 1.64", "Se -2.14 3.15 1.64", "Mo 2.65 -1.54 0.00", "Se -2.33 -2.60 1.58", "Se 1.08 3.32 1.58"], "next_states_found": [{"higher_by_eV": {"HSE06": 0.07}, "net_spin_μB": 2, "structure": "One W lies 0.22 Å inwards and 0.61 Å sideways from a site of Se, with 4 Mo at 2.45 (×2), 2.77 and 3.43 Å and 3 Se at 2.71 (×2) and 3.14 Å."}, {"higher_by_eV": {"HSE06": 0.08}, "net_spin_μB": 2, "structure": "One W lies 0.10 Å outwards and 0.22 Å sideways from a site of Se, with 3 Mo at 2.54, 2.56 and 2.73 Å and 4 Se at 3.01, 3.04, 3.11 and 3.16 Å."}]}, {"charge": -1, "method": "HSE06", "net_spin_μB": 1, "structure": "One W lies 0.40 Å inwards and 0.70 Å sideways from a site of Se, with 4 Mo at 2.41 (×2), 2.77 and 3.29 Å and 3 Se at 2.68 (×2) and 2.90 Å.", "largest_moments_μB": ["W 0.91", "Mo -0.12", "Mo -0.12", "Se 0.08", "Mo -0.06", "Se 0.05", "Se 0.05"], "Bader_charges_e": ["W +0.45"], "one_electron_levels_in_the_gap_eV": {"HSE06": ["0.62: up, filled, 59% on Mo, 27% on Se, 15% on W", "0.71: up, filled, 51% on W, 31% on Se, 17% on Mo", "1.74: up, empty, 62% on Mo, 19% on Se, 18% on W", "0.10: down, filled, 59% on Mo, 31% on Se, 9% on W", "0.61: down, filled, 61% on Mo, 27% on Se, 12% on W", "1.84: down, empty, 71% on Mo, 19% on Se, 10% on W"], "r²SCAN+rVV10 with spin–orbit coupling": ["0.56 (×2): filled", "0.68: filled", "1.26: empty", "1.35: empty"]}, "charge_correction_eV": 0.71, "nearest_atoms": ["W 0.00 0.00 1.20", "Mo 1.18 1.58 -0.18", "Mo -0.77 -1.82 -0.18", "Mo -2.16 1.24 -0.02", "Se 2.60 0.40 1.67", "Se 0.95 -2.46 1.67", "Se -0.51 0.29 -1.63", "Se -3.77 0.27 1.62", "Se -2.12 3.12 1.62", "Mo 2.67 -1.54 0.04", "Se -2.32 -2.58 1.59", "Se 1.07 3.30 1.59"], "next_states_found": [{"higher_by_eV": {"HSE06": 0.33}, "net_spin_μB": 3, "structure": "One W lies 0.22 Å inwards and 0.60 Å sideways from a site of Se, with 4 Mo at 2.47 (×2), 2.78 and 3.47 Å and 3 Se at 2.71 (×2) and 3.11 Å."}]}], "lowest_neutral_shapes_of_the_search": [{"method": "r²SCAN+rVV10, roughly, in the small cell", "above_the_lowest_eV": 0.0, "net_spin_μB": 0, "structure": "One W lies 0.53 Å inwards and 0.73 Å sideways from a site of Se, with 4 Mo at 2.41 (×2), 2.77 and 3.27 Å and 3 Se at 2.67 (×2) and 2.69 Å."}, {"method": "r²SCAN+rVV10, roughly, in the small cell", "above_the_lowest_eV": 0.01, "net_spin_μB": 2, "structure": "One W lies 0.22 Å inwards and 0.60 Å sideways from a site of Se, with 4 Mo at 2.46 (×2), 2.76 and 3.47 Å and 5 Se at 2.74 (×2), 3.15 and 3.38 (×2) Å."}, {"method": "r²SCAN+rVV10, roughly, in the small cell", "above_the_lowest_eV": 0.09, "net_spin_μB": 2, "structure": "One W lies 0.07 Å sideways from a site of Se, with 3 Mo at 2.54 Å and 7 Se at 3.15, 3.21 (×2), 3.29 (×2), 3.31 and 3.33 Å."}, {"method": "r²SCAN+rVV10, roughly, in the small cell", "above_the_lowest_eV": 0.91, "net_spin_μB": 4, "structure": "One W lies 0.13 Å outwards and 0.48 Å sideways from a site of Se, with 3 Mo at 2.46, 2.80 and 2.82 Å and 4 Se at 2.81, 2.83, 3.24 and 3.27 Å."}], "run_times": ["r²SCAN+rVV10 single point in our DFT code (48 atoms): 16 s on 4 vCPUs (AMD EPYC).", "r²SCAN+rVV10 rough relaxations of the search, up to eight in turn, in our DFT code, 21 runs (48 atoms): 92 to 1,789 s each on 4 vCPUs (AMD EPYC 9755).", "relaxations with a learned potential, and not DFT (48 atoms): 3 s on one shared H100.", "relaxations with the learned potential PET-MAD, and not DFT (48 atoms): 100 s on 16 vCPUs (AMD EPYC).", "r²SCAN+rVV10 single point in our DFT code, 7 runs (108 atoms): 37 to 335 s each on 16 vCPUs (AMD EPYC, AMD EPYC 9755, Intel Xeon 6975P-C, Intel Xeon Platinum 8259CL).", "r²SCAN+rVV10 relaxation in our DFT code, 16 runs (108 atoms): 119 to 502 s each on 16 vCPUs (AMD EPYC 9755, Intel Xeon 6975P-C, Intel Xeon Platinum 8259CL).", "HSE06 single point in our DFT code (108 atoms): 18 s on one H200.", "HSE06 relaxation in our DFT code, 16 runs (108 atoms): 14 to 36 s each on one H100.", "HSE06 search for a lower electronic state in our DFT code, 7 runs (108 atoms): 44 to 65 s each on one H100.", "r²SCAN+rVV10 search for a lower electronic state in our DFT code, 6 runs (108 atoms): 335 to 793 s each on 16 vCPUs (AMD EPYC 9755, Intel Xeon 6975P-C).", "screened hybrid single point in our DFT code (108 atoms): 23 s on one H200.", "screened hybrid single point with a search for a lower electronic state in our DFT code, 5 runs (108 atoms): 44 to 150 s each on one H100.", "rev-vdW-DF2 single point in our DFT code (108 atoms): 30 s on 16 vCPUs (AMD EPYC).", "rev-vdW-DF2 relaxation with a search for a lower electronic state in our DFT code, 5 runs (108 atoms): 88 to 406 s each on 16 vCPUs (Intel Xeon 6975P-C).", "r²SCAN+rVV10 spin–orbit single point in our DFT code (108 atoms): 14 s on one H200.", "r²SCAN+rVV10 spin–orbit single point with a search for a lower electronic state in our DFT code, 5 runs (108 atoms): 24 to 53 s each on one H100."]}